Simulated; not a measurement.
{"formula": "MgGeAs2", "space_group": "I-42d", "property": "band gap", "method": {"name": "HSE06, without phonons or spin–orbit coupling, but for the values that name the coupling", "program": "dft", "known_error": "In our tests on 150 semiconductors to which it gave 1 to 4 eV, HSE06 missed the measured gap by 0.3 eV on average, and was up to about 1 eV too narrow in ionic ones."}, "notes": ["In our tests on 16 gaps under 4 eV, HSE06 with the coupling was 0.2 eV narrower than measured on average, and it can be 1 eV narrower in an ionic crystal."], "structure": {"cell": {"a": 5.963, "c": 11.097}, "sites": [["Mg", "4a", 0, 0, 0], ["Ge", "4b", 0, 0, 0.5], ["As", "8d", 0.2753, 0.25, 0.125]], "relaxed_in": "r²SCAN", "starting_structure": "a calculated one from the Materials Project"}, "values": {"band_gap_eV": 1.51, "gap_type": "direct", "valence_top_at": "Γ", "conduction_bottom_at": "Γ", "least_direct_gap_eV": 1.51, "band_gap_with_spin_orbit_eV": 1.46}, "ground_state": {"method": "r²SCAN", "program": "dft", "energy_above_hull_meV_per_atom": 8, "band_gap_eV": 1.22, "magnetic_order": "none"}, "notes_on_the_results": {"notes": ["The gap with spin–orbit coupling is HSE06's, less the 0.05 eV that the coupling takes from the gap in r²SCAN on this structure."]}, "run_times": {"this_property": ["HSE06 single point with band energies (8 atoms, 75 k-points, bands at 4 k-points): 38 s on 16 vCPUs (AMD EPYC).", "r²SCAN+SOC single point with band energies (8 atoms, 75 k-points, with a search for the band edges): 84 s on 16 vCPUs (Intel Xeon).", "Together these used 33 vCPU-minutes.", "Of these, the runs added for a study of the band edges with spin–orbit coupling used 22 vCPU-minutes."]}}